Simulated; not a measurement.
{"formula": "Y3RhIr2Ga2Sn", "space_group": "Amm2", "property": "plasma frequency and Fermi velocity", "method": {"name": "r²SCAN", "program": "The DFT code and BoltzTraP2 26.3.1", "known_error": "In our tests on 28 metals, its plasma frequencies missed the measured ones by 13% in the median and were mostly too high, most of all in the magnets Fe and FeSn, at 1.7 and 2.6 times the measured."}, "notes": ["BoltzTraP2 interpolated the bands from 3536 irreducible k-points. The sums over the Fermi surface are at 300 K, without spin–orbit coupling. The plasma frequency is Drude's, unscreened. All electrons are taken to have one mean free path λ, which isn't calculated. Correlations that make electrons heavier are left out."], "structure": {"cell": {"a": 3.887, "b": 12.524, "c": 7.273}, "sites": [["Y", "2a", 0, 0, 0], ["Y", "4d", 0, 0.2089, 0.3938], ["Rh", "2a", 0, 0, 0.6106], ["Ir", "4e", 0.5, 0.1678, 0.0974], ["Ga", "4e", 0.5, 0.127, 0.7251], ["Sn", "2b", 0.5, 0, 0.3526]], "relaxed_in": "r²SCAN", "starting_structure": "a calculated one from the Open Quantum Materials Database"}, "values": {"plasma_frequency_eV": 3.48, "rms_fermi_velocity_1e5_m_per_s": 4.14, "resistivity_times_mean_free_path_1e-16_ohm_m2": 18.1, "lowest_plasma_frequency_eV": 2.57, "highest_plasma_frequency_eV": 4.77, "resistivity_times_mean_free_path_along_best_axis_1e-16_ohm_m2": 10.0, "resistivity_times_mean_free_path_along_worst_axis_1e-16_ohm_m2": 31.5}, "ground_state": {"method": "r²SCAN", "program": "dft", "energy_above_hull_meV_per_atom": 41, "magnetic_order": "none"}, "notes_on_the_results": {"notes": ["The plasma frequency is 4.77 eV along a, 2.62 along c and 2.57 along b, with a root mean square of 3.48. On their own k-mesh, these sums have 0.53 states per eV and atom at the Fermi level.", "The resistivity times λ is 10.0 × 10⁻¹⁶ Ω m² along a, 29.0 along c and 31.5 along b, with a harmonic mean of 18.1."]}, "run_times": {"this_property": ["r²SCAN single point with band energies (9 atoms, 240 k-points, bands at 80 k-points): 25 s on 4 vCPUs (AMD EPYC).", "r²SCAN single point with band energies, 10 runs (9 atoms, 240 k-points): from 16 s (bands at 210 k-points) to 57 s (bands at 1,368 k-points) on 16 vCPUs (AMD EPYC), summing to 5.5 min.", "BoltzTraP2, band interpolation and Boltzmann transport, 4 runs (9 atoms, 7 bands): from 6 s (80 irreducible k-points) to 19 s (1,368 irreducible k-points) on 4 vCPUs (AMD EPYC), summing to 39 s.", "BoltzTraP2, band interpolation and Boltzmann transport (9 atoms, 7 bands, 3,536 irreducible k-points): 39 s on 32 vCPUs (Intel Xeon).", "Together these used 1.9 vCPU-hours."]}}